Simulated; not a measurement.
{"formula": "Ga5As3S3", "space_group": "Pmm2", "property": "point defect", "of": {"defect": "F on S's site", "site": ["S", "1b", 0, 0.5, 0.7964]}, "method": {"name": "HSE06 supercell at one k-point, with the atoms held where r²SCAN left them after a search in PBEsol, and corrected for its size", "program": "VASP 6.6.1, with our DFT code for the band gap and the permittivities, and pydefect 0.10.1 for the correction"}, "notes": ["Only the nearest neighbours are listed, so longer bonds may be left out.", "The remaining notes are on the crystal's structure and ground state.", "The gap in r²SCAN is typically 20 to 30% too narrow, by our tests."], "values": {"host_band_gap_eV": 1.71, "stable_charges": [1, -1], "transition_levels": [{"charges": "+1/-1", "above_valence_band_eV": 1.49, "below_conduction_band_eV": 0.22}]}, "structure": {"cell": {"a": 3.884, "b": 11.606, "c": 5.577}, "sites": [["Ga", "1a", 0, 0, 0], ["Ga", "2g", 0, 0.3454, 0.0274], ["Ga", "2h", 0.5, 0.1748, 0.5042], ["As", "1c", 0.5, 0, 0.2597], ["As", "2g", 0, 0.1767, 0.7627], ["S", "1b", 0, 0.5, 0.7964], ["S", "2h", 0.5, 0.3401, 0.2738]], "relaxed_in": "r²SCAN", "starting_structure": "a calculated one, made by putting other elements into a structure from the Materials Project or the Crystallography Open Database and relaxing it with the learned potential PET-OMat"}, "ground_state": {"method": "r²SCAN", "program": "our DFT code", "energy_above_hull_meV_per_atom": 20, "magnetic_order": "none"}, "notes_on_the_results": {"notes": ["Charges from +1 to −3 were calculated, in a supercell of 55 atoms whose images lie 9.6 Å apart. There, at one mean-value k-point, away from Γ, VASP relaxed 20 defect structures with PBEsol, and then, with r²SCAN, the best at each charge that the defect held. A relaxation stops, often at its first step in the second functional, once it is predicted to gain under 4 meV more in the first or 8 meV in the second, and that gain is counted. One that runs out of steps may have up to 50 meV left. The size correction (after Kumagai and Oba) uses a static permittivity of 10.2 to 12.7 by axis. Of two sites it is on the one that is lowest at a charge of +1, by 0.81 eV in PBEsol. Its other charges were started only there, and on another site its levels may differ.", "VASP then ran HSE06 on five of the defect's structures and on the perfect cell, with the atoms held. Those are the states that were stable in r²SCAN or might become so, and the hybrid hasn't tested any other charge. The valence-band top is the perfect cell's highest level, moved by r²SCAN's step from its k-point to the true top, and the gap of 1.7 eV is HSE06's by our DFT code.", "As the Fermi level rises through the gap, the defect's charge goes from +1 to −1. (+1/−1) lies 1.49 eV above the valence-band top and 0.22 eV below the conduction-band bottom. It takes more than one electron at once (negative U), and there the charge 0 lies 0.20 eV higher by a hydrogen-like estimate.", "Counting from the valence-band top, the study from r²SCAN's energies, in the same gap, has (+1/−1) at 1.33 eV.", "At a charge of +1, it has 2 Ga at 1.96 Å, where S had 2 Ga at 2.21 Å, and lies 0.9 Å off the site. At a charge of −1, it has 1 Ga at 1.83 Å, where S had 2 Ga at 2.21 Å (of which 1 Ga is now 3.04 Å away), and lies 1.1 Å off the site."], "on_the_method": {"known_error": "Twenty donors' levels were 0.13 eV from measured ones on average, but the eight deeper than 0.1 eV were 0.3 off and the worst 1.2."}}, "run_times": {"this_property": ["Our DFT code, r²SCAN single point (11 atoms, 32 k-points): 12 s on 4 vCPUs (Intel Xeon).", "Our DFT code, HSE06 single point with band energies (11 atoms, 64 k-points, bands at 4 k-points): 1.8 min on 16 vCPUs (AMD EPYC).", "Our DFT code, r²SCAN single point with band energies (11 atoms, 72 k-points, bands at 4 k-points): 20 s on 4 vCPUs (Intel Xeon).", "Our DFT code, r²SCAN DFPT Γ-point phonons, permittivity and Born charges with their ground state (11 atoms, 100 k-points, further k-points of its own for the field's response): 2.2 min on 16 vCPUs (Intel Xeon).", "pydefect, finite-size charge corrections, 27 runs: 2 to 4 s each on 4 vCPUs, summing to 84 s.", "Its runs, timed or not, include those on the perfect crystal, and the semilocal search for the defect's structures."]}}